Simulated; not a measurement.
{"case": "Mg in place of Ga at the interface of NiAl(001) on GaAs(001)", "method": "The results below are calculated by density functional theory, and not measured. Each follows the name of its functional. The learned potential PET-MAD relaxed 54 starting structures. From its lowest, undistorted sites, forms found in other regions and displacements of the best, r²SCAN in our DFT code (PAW, 500 eV, Gaussian smearing of 0.1 eV) relaxed 14 to 0.02 eV/Å on a shifted 3×3 k-mesh, and gave the listed sites' values on 5×5. The slab has a dipole correction. Its two ends are held, at the distance that PET-MAD's relaxation or else the clean cell gave, unless r²SCAN's stress across it was over 0.3 GPa and so reset that. HSE06, also in our DFT code, ran on the whole cell at r²SCAN's structures. Its value is its difference from r²SCAN on 2×2, added to r²SCAN's. Taking that on 2×2 with another shift instead moves the energies and shifts that are given by up to 0.09 eV. For 3 of HSE06's sites our DFT code warned that a state with a gap or unpaired electrons might lie lower, which wasn't pursued. Band edges are the bulk crystal's in the same functional, placed in the cell by the potential at its atoms. For the lower density, only each region's lowest site, and any undistorted rival of a distorted one, were relaxed again by r²SCAN in a wider cell, with spin where they had it and values on 3×3. The meshes leave a change of under about 0.03 eV between the densities unresolved. A site has spin only where a moment is given. Nothing has spin–orbit coupling.", "check_against_measurements": "Too few measurements were found to check this method on compounds: r²SCAN missed 5 measured shifts of the barrier, all but one by hydrogen at an unknown density, by 0.06 eV (root mean square), against 0.14 eV for guessing no change. At contacts on Si and Ge the same method failed its checks of both segregation energies and shifts. No measurement tested a segregation or partition energy at a contact on a compound, which site is lowest, the barriers themselves, or any value in HSE06 or at the lower density.", "numerical_checks": "In 24 cases at contacts, r²SCAN single points in VASP came within 0.08 eV of our DFT code's for one segregation energy each and any shift, and a finer k-mesh moved those by up to 0.04 eV. A longer search found no lower site for that energy but for a form of Se in Si that only a dense sheet can take. A slab thinner by a fifth moved four dopants' energies at one contact by up to 0.07 eV from the semiconductor's interior and 0.13 eV from the metal's.", "limits": "This is one ordered interface at 0 K, with one dopant atom in each cell. It has no steps, dislocations, vacancies, clusters or second phases, which can dominate a real sample, and nothing tests whether so much of the dopant would dissolve.", "interface": "Calculated figures here are r²SCAN's, unless another method is named. NiAl (CsCl type, space group Pm-3m, with a = 2.86 Å before straining) is laid with its (001) face on GaAs(001), and its [1 0 0] direction along the semiconductor's [1 0 0]. The semiconductor has r²SCAN's own lattice, and the contact is strained to fit it, by −1.0% both along that direction and across it. This orientation was picked because it fits a small cell, and needn't be the one in which a real film grows. The GaAs ends in a plane of 4 As. The next plane has 8 Al, and the one over it 8 Ni. The bonds from the semiconductor to the contact, up to 1.2 times the sum of the covalent radii, are 8 As–Al of 2.51 Å. The slab has 29 Å of the semiconductor under 15 Å of the contact. The contact's far face is held on the strained crystal's sites, and is bare. The clean slab is calculated without spin, though r²SCAN would give that face moments of up to 0.1 μB an atom. Hydrogen closes 6 of the 8 bonds of the semiconductor's far face, and lone pairs fill the rest. The learned potential PET-MAD searched over where each crystal ends and how the two lie, and r²SCAN relaxed 3 of its lowest structures. The lowest of those was taken, with chemical potentials in the middle of their range. Short anneals with that potential then found no lower arrangement of the same atoms, and in r²SCAN another is only 0.10 eV higher. The search may have missed a lower structure, and kept only abrupt ones, so any mixing or further reaction of the two crystals is left out. The structure wasn't compared with a measured one.", "definitions": "The segregation energy is that of the cell with Mg on the lowest site found at the interface, less that with it on the lowest found in one side's interior, both in place of Ga. It is negative where the dopant prefers the interface, which reaches from about 5.5 Å under the boundary to 3.2 Å over it. The boundary is the height at which GaAs, below, meets NiAl. The energies in sites count from that lowest site at the interface. Every cell is neutral and has one dopant, so in an interior too the dopants form a sheet. Its carriers can pass to the other side, 1 to 2 nm away, so that reference isn't a bulk crystal's at a set Fermi level. The shift is the doped cell's barrier for electrons less the clean cell's, from the electrostatic potential at the deep atoms of each side, so that it includes any band bending in the first 1 to 2 nm. The barrier for holes changes by as much the other way. A barrier lies between the Fermi level and a band edge of bulk GaAs, and is negative where the Fermi level is in that band. It wasn't tried in place of As, Al or Ni or as an interstitial, where it may lie lower.", "warnings": ["HSE06 had a coarse k-mesh here, on which other contacts' shifts were up to about 0.1 eV off.", "Some of these results are doubtful; see the notes after them."], "dopant_density_in_1e14_per_cm2": 1.56, "segregation_energy_eV": {"from the interior of GaAs": {"r2SCAN": -0.95, "HSE06": -1.11}}, "electron_barrier_shift_eV": {"r2SCAN": 0.09, "HSE06": 0.09}, "lowest_site_at_the_interface": {"relaxed_in": "r2SCAN", "place": "the second atomic layer of GaAs", "sort": "in place of Ga", "height_over_the_boundary_A": -2.3, "neighbours": "4 As at 2.55 to 2.68 Å", "replaces_atom": 74, "largest_move_of_another_atom_A": 0.6}, "barriers_eV": {"r2SCAN": {"clean": {"for electrons": 0.47, "for holes": 0.49}, "doped": {"for electrons": 0.56, "for holes": 0.4}}, "HSE06": {"clean": {"for electrons": 0.73, "for holes": 0.62}, "doped": {"for electrons": 0.82, "for holes": 0.53}}}, "at_a_lower_density_in_r2SCAN": {"dopant_density_in_1e14_per_cm2": 0.78, "segregation_energy_eV": {"from the interior of GaAs": -0.65}, "electron_barrier_shift_eV": 0.11, "neighbours_at_the_interface": "4 As at 2.56 to 2.68 Å"}, "sites": [{"relaxed_in": "r2SCAN", "place": "the interior of GaAs", "sort": "in place of Ga", "height_over_the_boundary_A": -13.8, "neighbours": "4 As at 2.53 Å", "replaces_atom": 39, "counts_as_the_interface": false, "energy_eV": {"r2SCAN": 0.95, "HSE06": 1.11}, "raises_the_upper_ends_levels_against_the_lowers_by_eV": {"r2SCAN": -0.56}}, {"relaxed_in": "r2SCAN", "place": "the sixth atomic layer of GaAs", "sort": "in place of Ga", "height_over_the_boundary_A": -8.2, "neighbours": "4 As at 2.52 to 2.53 Å", "replaces_atom": 43, "counts_as_the_interface": false, "energy_eV": {"r2SCAN": 0.81}, "raises_the_upper_ends_levels_against_the_lowers_by_eV": {"r2SCAN": -0.51}}, {"relaxed_in": "r2SCAN", "place": "the fourth atomic layer of GaAs", "sort": "in place of Ga", "height_over_the_boundary_A": -5.3, "neighbours": "4 As at 2.52 to 2.54 Å", "replaces_atom": 72, "counts_as_the_interface": true, "energy_eV": {"r2SCAN": 0.67, "HSE06": 0.77}, "electron_barrier_shift_eV": {"r2SCAN": 0.51, "HSE06": 0.65}}, {"relaxed_in": "r2SCAN", "place": "the second atomic layer of GaAs", "sort": "in place of Ga", "height_over_the_boundary_A": -2.3, "neighbours": "4 As at 2.55 to 2.68 Å", "replaces_atom": 74, "largest_move_of_another_atom_A": 0.6, "counts_as_the_interface": true, "energy_eV": {"r2SCAN": 0.0, "HSE06": 0.0}, "electron_barrier_shift_eV": {"r2SCAN": 0.09, "HSE06": 0.09}}], "change_in_an_electrons_potential_energy": {"about": "In r²SCAN, with the dopant on that lowest site: the median over the other atoms in slices of 4 Å, against the deep atoms of GaAs.", "height_over_the_boundary_A": [-29, -26, -22, -18, -14, -10, -6, -3, 2, 6, 10, 14], "eV": [-0.01, 0.0, 0.0, 0.0, 0.0, 0.0, 0.0, -0.17, -0.15, -0.09, -0.09, -0.09]}, "structures": {"about": "Cartesian positions in Å, both relaxed in r²SCAN. The doped one has the lowest site at the interface, and began from PET-MAD's relaxed structure. Atoms count from 1.", "cell": [[8.0141, 0.0, 0.0], [0.0, 8.0141, 0.0], [0.0, 0.0, 59.029]], "boundary_z": 36.98, "held_atoms": [1, 2, 8, 9, 15, 16, 22, 23, 29, 30, 31, 32, 33, 34, 128, 129, 135, 136, 142, 143, 149, 150, 156, 157, 163, 164, 170, 171, 177, 178], "clean": ["As 4.009 6.067 7.325", "Ga 6.186 2.020 8.930", "As 6.012 4.019 10.344", "Ga 0.002 7.994 11.763", "As 0.002 2.004 13.165", "Ga 2.015 6.012 14.598", "As 2.006 0.002 16.016", "As 4.009 1.868 7.710", "Ga 5.839 6.027 8.931", "As 6.013 0.012 10.344", "Ga 0.002 4.027 11.763", "As 0.002 6.011 13.195", "Ga 1.997 2.005 14.598", "As 2.006 4.009 16.016", "As 0.002 5.877 7.713", "Ga 1.832 2.020 8.930", "As 2.006 4.019 10.344", "Ga 4.009 0.020 11.764", "As 4.009 2.004 13.196", "Ga 6.004 6.012 14.598", "As 6.013 0.002 16.016", "As 0.002 2.060 7.324", "Ga 2.179 6.028 8.931", "As 2.005 0.013 10.344", "Ga 4.009 3.987 11.762", "As 4.009 6.010 13.165", "Ga 6.022 2.005 14.598", "As 6.013 4.009 16.016", "H 4.008 4.558 7.197", "H 4.010 0.504 7.068", "H 4.008 2.654 6.430", "H 0.002 6.663 6.432", "H 0.001 4.512 7.073", "H 0.002 0.553 7.190", "Ga 4.010 4.007 17.434", "As 4.010 6.013 18.850", "Ga 6.014 2.006 20.271", "As 6.013 4.009 21.689", "Ga 0.003 0.002 23.107", "As 0.003 2.006 24.525", "Ga 2.007 6.013 25.944", "As 2.007 0.002 27.362", "Ga 4.010 4.010 28.781", "Ga 4.010 0.004 17.434", "As 4.010 2.006 18.854", "Ga 6.012 6.013 20.271", "As 6.013 0.002 21.689", "Ga 0.003 4.010 23.107", "As 0.003 6.013 24.526", "Ga 2.006 2.006 25.944", "As 2.007 4.010 27.362", "Ga 4.010 0.003 28.781", "Ga 0.003 4.011 17.434", "As 0.003 6.013 18.854", "Ga 2.005 2.006 20.271", "As 2.006 4.009 21.689", "Ga 4.010 0.003 23.107", "As 4.010 2.006 24.526", "Ga 6.013 6.013 25.944", "As 6.014 0.002 27.362", "Ga 0.003 4.010 28.781", "Ga 0.003 -0.001 17.434", "As 0.003 2.005 18.850", "Ga 2.007 6.013 20.271", "As 2.006 0.002 21.689", "Ga 4.010 4.009 23.107", "As 4.010 6.013 24.525", "Ga 6.014 2.006 25.944", "As 6.014 4.010 27.362", "Ga 0.003 0.002 28.781", "As 4.010 6.013 30.199", "Ga 6.014 2.006 31.619", "As 6.014 4.010 33.037", "Ga 0.004 0.003 34.463", "As 0.003 2.006 35.909", "As 4.010 2.006 30.199", "Ga 6.014 6.013 31.619", "As 6.014 0.003 33.037", "Ga 0.004 4.010 34.463", "As 0.003 6.013 35.909", "As 0.003 6.013 30.199", "Ga 2.007 2.006 31.618", "As 2.007 4.010 33.037", "Ga 4.011 0.003 34.463", "As 4.011 2.006 35.908", "As 0.003 2.006 30.199", "Ga 2.007 6.013 31.619", "As 2.007 0.003 33.037", "Ga 4.011 4.010 34.463", "As 4.011 6.013 35.909", "Al 7.005 6.987 37.986", "Ni 5.018 7.039 39.406", "Al 7.022 7.010 40.881", "Ni 5.014 7.014 42.309", "Al 5.028 5.044 37.986", "Ni 3.008 4.992 39.406", "Al 5.011 5.021 40.880", "Ni 3.012 5.017 42.309", "Al 7.005 2.980 37.986", "Ni 5.018 3.032 39.406", "Al 7.022 3.003 40.881", "Ni 5.014 3.007 42.309", "Al 5.028 1.037 37.986", "Ni 3.008 0.985 39.406", "Al 5.011 1.014 40.880", "Ni 3.012 1.010 42.309", "Al 2.998 6.987 37.986", "Ni 1.011 7.039 39.406", "Al 3.015 7.010 40.881", "Ni 1.007 7.014 42.309", "Al 1.021 5.044 37.986", "Ni 7.015 4.992 39.406", "Al 1.004 5.021 40.880", "Ni 7.019 5.017 42.309", "Al 2.998 2.980 37.986", "Ni 1.011 3.032 39.406", "Al 3.015 3.003 40.881", "Ni 1.007 3.007 42.309", "Al 1.021 1.037 37.986", "Ni 7.015 0.985 39.406", "Al 1.004 1.014 40.880", "Ni 7.019 1.010 42.309", "Al 7.018 7.020 43.776", "Ni 5.014 7.016 45.250", "Al 7.018 7.018 46.696", "Ni 5.014 7.017 48.143", "Al 7.019 7.016 49.605", "Ni 5.015 7.017 51.077", "Al 7.018 7.017 52.529", "Al 5.015 5.011 43.776", "Ni 3.012 5.015 45.250", "Al 5.015 5.013 46.696", "Ni 3.012 5.014 48.143", "Al 5.014 5.015 49.605", "Ni 3.011 5.014 51.077", "Al 5.015 5.014 52.529", "Al 7.018 3.013 43.776", "Ni 5.014 3.009 45.250", "Al 7.018 3.011 46.696", "Ni 5.014 3.010 48.143", "Al 7.019 3.009 49.605", "Ni 5.015 3.010 51.077", "Al 7.018 3.010 52.529", "Al 5.015 1.004 43.776", "Ni 3.012 1.008 45.250", "Al 5.015 1.006 46.696", "Ni 3.012 1.007 48.143", "Al 5.014 1.008 49.605", "Ni 3.011 1.007 51.077", "Al 5.015 1.007 52.529", "Al 3.011 7.020 43.776", "Ni 1.007 7.016 45.250", "Al 3.011 7.018 46.696", "Ni 1.007 7.017 48.143", "Al 3.012 7.016 49.605", "Ni 1.008 7.017 51.077", "Al 3.011 7.017 52.529", "Al 1.008 5.011 43.776", "Ni 7.019 5.015 45.250", "Al 1.008 5.013 46.696", "Ni 7.019 5.014 48.143", "Al 1.007 5.015 49.605", "Ni 7.018 5.014 51.077", "Al 1.008 5.014 52.529", "Al 3.011 3.013 43.776", "Ni 1.007 3.009 45.250", "Al 3.011 3.011 46.696", "Ni 1.007 3.010 48.143", "Al 3.012 3.009 49.605", "Ni 1.008 3.010 51.077", "Al 3.011 3.010 52.529", "Al 1.008 1.004 43.776", "Ni 7.019 1.008 45.250", "Al 1.008 1.006 46.696", "Ni 7.019 1.007 48.143", "Al 1.007 1.008 49.605", "Ni 7.018 1.007 51.077", "Al 1.008 1.007 52.529"], "doped": ["As 4.009 6.067 7.273", "Ga 6.186 2.020 8.878", "As 5.961 4.005 10.294", "Ga -0.060 7.948 11.716", "As -0.095 1.949 13.122", "Ga 1.905 5.931 14.557", "As 1.860 -0.088 15.978", "As 4.009 1.868 7.659", "Ga 5.839 6.027 8.879", "As 5.962 0.004 10.295", "Ga -0.061 3.981 11.717", "As -0.096 5.957 13.152", "Ga 1.888 1.924 14.558", "As 1.860 3.919 15.978", "As 0.002 5.877 7.661", "Ga 1.832 2.020 8.878", "As 1.956 4.010 10.295", "Ga 3.946 -0.025 11.717", "As 3.911 1.950 13.152", "Ga 5.895 5.931 14.558", "As 5.867 -0.088 15.979", "As 0.002 2.060 7.272", "Ga 2.179 6.028 8.879", "As 1.954 -0.001 10.295", "Ga 3.947 3.941 11.716", "As 3.912 5.956 13.121", "Ga 5.912 1.924 14.557", "As 5.868 3.919 15.978", "H 4.008 4.558 7.145", "H 4.010 0.504 7.016", "H 4.008 2.654 6.378", "H 0.002 6.663 6.380", "H 0.001 4.512 7.021", "H 0.002 0.553 7.139", "Ga 3.852 3.890 17.399", "As 3.816 5.887 18.818", "Ga 5.809 1.853 20.242", "As 5.771 3.848 21.663", "Ga -0.250 -0.187 23.081", "As -0.286 1.807 24.502", "Ga 1.703 5.790 25.926", "As 1.664 -0.230 27.349", "Ga 3.663 3.742 28.753", "Ga 3.852 -0.113 17.400", "As 3.816 1.880 18.822", "Ga 5.806 5.860 20.242", "As 5.771 -0.159 21.662", "Ga -0.250 3.821 23.083", "As -0.287 5.816 24.503", "Ga 1.703 1.781 25.926", "As 1.665 3.778 27.345", "Ga 3.659 -0.263 28.765", "Ga -0.155 3.894 17.400", "As -0.191 5.887 18.823", "Ga 1.801 1.853 20.242", "As 1.766 3.848 21.663", "Ga 3.757 -0.185 23.086", "As 3.721 1.809 24.508", "Ga 5.715 5.789 25.927", "As 5.678 -0.231 27.350", "Ga -0.343 3.753 28.779", "Ga -0.155 -0.117 17.400", "As -0.191 1.880 18.819", "Ga 1.803 5.860 20.242", "As 1.766 -0.159 21.663", "Ga 3.757 3.821 23.086", "As 3.721 5.817 24.508", "Ga 5.716 1.780 25.926", "As 5.684 3.775 27.346", "Ga -0.347 -0.254 28.779", "As 3.625 5.729 30.173", "Ga 5.599 1.700 31.609", "As 5.555 3.722 33.022", "Mg -0.418 -0.576 34.636", "As -0.671 1.595 36.081", "As 3.621 1.738 30.176", "Ga 5.599 5.768 31.613", "As 5.628 -0.277 33.048", "Ga -0.455 3.480 34.400", "As -0.671 5.276 36.198", "As -0.383 5.748 30.204", "Ga 1.622 1.684 31.616", "As 1.575 3.707 33.026", "Ga 3.597 -0.421 34.346", "As 3.389 1.609 35.981", "As -0.383 1.743 30.203", "Ga 1.628 5.753 31.610", "As 1.571 -0.302 33.050", "Ga 3.553 3.588 34.464", "As 3.435 5.665 35.941", "Al 7.126 7.115 38.019", "Ni 5.105 7.100 39.299", "Al 7.092 7.079 40.888", "Ni 5.079 7.066 42.315", "Al 5.128 5.124 37.837", "Ni 3.100 5.056 39.466", "Al 5.085 5.084 40.870", "Ni 3.079 5.067 42.305", "Al 7.136 3.111 38.021", "Ni 5.120 3.111 39.323", "Al 7.096 3.066 40.879", "Ni 5.087 3.060 42.297", "Al 5.141 1.142 37.839", "Ni 3.094 1.042 39.459", "Al 5.085 1.069 40.860", "Ni 3.080 1.047 42.307", "Al 3.096 7.074 38.010", "Ni 1.092 7.089 39.321", "Al 3.091 7.064 40.874", "Ni 1.073 7.061 42.307", "Al 1.163 5.091 37.921", "Ni 7.082 5.090 39.511", "Al 1.081 5.077 40.867", "Ni 7.082 5.072 42.331", "Al 3.112 3.063 38.036", "Ni 1.104 3.075 39.365", "Al 3.098 3.053 40.883", "Ni 1.075 3.056 42.291", "Al 1.141 1.126 37.868", "Ni 7.085 1.057 39.480", "Al 1.080 1.060 40.865", "Ni 7.081 1.061 42.311", "Al 7.074 7.067 43.778", "Ni 5.058 7.051 45.253", "Al 7.053 7.043 46.693", "Ni 5.039 7.035 48.143", "Al 7.032 7.027 49.604", "Ni 5.015 7.017 51.077", "Al 7.018 7.017 52.529", "Al 5.067 5.052 43.776", "Ni 3.056 5.048 45.241", "Al 5.051 5.038 46.693", "Ni 3.037 5.033 48.138", "Al 5.028 5.025 49.605", "Ni 3.011 5.014 51.077", "Al 5.015 5.014 52.529", "Al 7.075 3.052 43.774", "Ni 5.058 3.043 45.250", "Al 7.054 3.038 46.692", "Ni 5.039 3.029 48.151", "Al 7.032 3.020 49.605", "Ni 5.015 3.010 51.077", "Al 7.018 3.010 52.529", "Al 5.070 1.051 43.773", "Ni 3.057 1.042 45.243", "Al 5.050 1.036 46.694", "Ni 3.037 1.025 48.135", "Al 5.028 1.017 49.605", "Ni 3.011 1.007 51.077", "Al 5.015 1.007 52.529", "Al 3.066 7.060 43.776", "Ni 1.054 7.051 45.252", "Al 3.046 7.044 46.693", "Ni 1.032 7.035 48.143", "Al 3.025 7.027 49.605", "Ni 1.008 7.017 51.077", "Al 3.011 7.017 52.529", "Al 1.068 5.051 43.772", "Ni 7.064 5.049 45.233", "Al 1.042 5.037 46.693", "Ni 7.044 5.033 48.136", "Al 1.020 5.025 49.605", "Ni 7.018 5.014 51.077", "Al 1.008 5.014 52.529", "Al 3.068 3.051 43.769", "Ni 1.055 3.043 45.246", "Al 3.046 3.037 46.693", "Ni 1.032 3.029 48.151", "Al 3.025 3.019 49.606", "Ni 1.008 3.010 51.077", "Al 3.011 3.010 52.529", "Al 1.065 1.048 43.770", "Ni 7.065 1.044 45.242", "Al 1.043 1.036 46.693", "Ni 7.044 1.026 48.138", "Al 1.021 1.017 49.605", "Ni 7.018 1.007 51.077", "Al 1.008 1.007 52.529"]}, "notes_on_the_results": {"warnings": ["On some of the other sites r²SCAN's Fermi level reaches a band edge, which limits their shifts.", "In r²SCAN a site about halfway to the interior of GaAs differs from the like site there by −0.14 eV, so that reference depends on its depth or its neighbours.", "In r²SCAN the segregation energy from GaAs changes by +0.30 eV at the lower density, so the main value isn't a lone dopant's."]}, "run_times": ["r²SCAN relaxation in our DFT code, 17 runs (178 atoms): 450 to 1,268 s each on 16 vCPUs (AMD EPYC).", "search of the dopant's sites with the learned potential PET-MAD (178 atoms): 127 s on 16 vCPUs (Intel Xeon).", "r²SCAN single point in our DFT code, 12 runs (178 to 356 atoms): 316 to 701 s each on 32 vCPUs (AMD EPYC).", "HSE06 single point in our DFT code, 6 runs (178 atoms): 250 to 855 s each on 32 vCPUs (AMD EPYC).", "r²SCAN single point in our DFT code, 8 runs (178 atoms): 128 to 189 s each on 16 vCPUs (AMD EPYC).", "run in our DFT code that needed a larger machine, 2 runs (178 atoms): 962 to 1,141 s each on 32 vCPUs (AMD EPYC).", "HSE06 single point in our DFT code, 2 runs (178 atoms): 784 to 1,043 s each on 60 vCPUs (Intel Xeon).", "r²SCAN relaxation in our DFT code, 4 runs (356 atoms): 425 to 786 s each on 32 vCPUs (AMD EPYC).", "r²SCAN band edges of a bulk crystal in our DFT code, 2 runs (2 atoms): 5 to 7 s each on 16 vCPUs (AMD EPYC).", "HSE06 band edges of a bulk crystal in our DFT code (2 atoms): 8 s on 16 vCPUs (AMD EPYC)."]}